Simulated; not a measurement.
{"material": "In₀.₁₈₇₅Ga₀.₈₁₂₅N/GaN on GaN(0001)", "family": "junctions of wurtzite nitrides and oxides", "design": {"substrate": "GaN", "face": "0001", "first": "In0.1875Ga0.8125N", "second": "GaN"}, "junction": "In₀.₁₈₇₅Ga₀.₈₁₂₅N/GaN on GaN(0001)", "substrate": "GaN", "face": "0001", "method": "VASP 6.6.1, with our DFT code for larger cells. Each layer is strained to the substrate's lattice and relaxed in r²SCAN+rVV10. Its band edges are HSE06's, plus the shift that spin–orbit coupling gives the valence edge in r²SCAN. In the first layer, the runs without and with the coupling were repeated with a tighter solver, and the shift is from those. A superlattice of the two, relaxed in r²SCAN, lines them up. An alloy's conduction edge is the centre of its lowest unfolded valley. For the first layer, our DFT code then relaxed the small cell and several random ones of 256 atoms in r²SCAN+rVV10, under the same strain, and calculated their levels in HSE06. The random cells' mean edges take the place of the small cell's. They are lined up with that cell by the mean potential at their atoms. The two programs' energies are matched at the small cell's highest filled and lowest empty levels, and our DFT code's unfolded weights are scaled to match VASP's in the small cell. The superlattice, the spin–orbit shift and the structures that are shown are the small cell's.", "check_against_measurements": {"summary": "Against ten measured wurtzite junctions, all with GaN or ZnO as one side, changes in the barrier for holes were worse than predicting none. That comes from ScAlN on GaN, which missed a second-hand value (Jin et al., 2020, as quoted by Lonergan et al., 2026) by 0.79 eV. Our DFT code gives the same barrier within 0.01, and the cause is unchecked. Scandium was left out of these rules after that was seen. The other nine missed by 0.07 on average, where their measured barriers average only 0.11 and none is over 0.25, so they miss the bar too. Of four barriers for electrons, two came out at about half the measured value, and one at over twice it. Larger barriers are unchecked, and the gaps weren't scored.", "properties": {"barrier for electrons": {"bar": "missed, with only four measured junctions against the six needed, which were 0.18 eV off on barriers that average 0.33", "least_change_taken_as_resolved": "0.35 eV"}, "barrier for holes": {"bar": "missed, with an error in a change of 0.25 eV, or 0.09 without one junction with scandium, where predicting no change has 0.17 and the bar is half of that", "least_change_taken_as_resolved": "0.35 eV"}}, "failed": {"barrier for holes, counting one junction with scandium, which was then left out of the family": "an error in a change of 0.25 eV, against a bar of 0.09 and 0.17 for predicting no change"}}, "limits": "The atoms are at rest and the interfaces abrupt. Each layer is taken as coherent and uniform, whether or not it could be grown so. This method's gaps are mostly too small, by up to about 0.3 eV in cubic III–V compounds, 0.5 in cubic II–VI ones and 0.9 in ZnO, so it can close a narrow gap that is really open. On this polar face the layers' polarisation gives them fields. The barriers are the steps at the interfaces, without those. In the first layer, the small cell lines indium up in a chain, which tends to lift and split its top valence levels. That is why the edges are from larger cells. The splitting and the structures that are shown, the superlattice's too, have the chain, and aren't the random alloy's. The random cells' standard errors are only from the scatter between them, and their edges aren't known to have converged with their size. The line-up is the mean over two cuts of the alloy's cell, of which the first is shown. The check against measurements was made without the larger cells or the tighter solver, so it doesn't test those steps.", "definition": "A barrier is the step in energy that a carrier meets in passing from the first layer into the second, as the mean of the superlattice's two interfaces. For electrons it is the second layer's conduction edge less the first's, and for holes the first layer's valence edge less the second's.", "barriers_eV": {"HSE06": {"electrons": 0.51, "holes": 0.199}, "HSE06 with spin–orbit coupling": {"electrons": 0.51, "holes": 0.195}}, "alignment_as_calculated": "of type I, with both carriers in the first layer, though its smaller barrier is near enough to zero for the method's error to change the type", "fields_along_0001_in_the_superlattices_layers_MV_per_cm": [-1.8, 2.3], "first_layer": {"material": "In0.1875Ga0.8125N", "cell": "one special quasirandom structure of 32 atoms, and 6 random cells of 256 for its edges", "unstrained_a_by_Vegards_law_A": 3.25, "mean_strain_in_plane_percent": -2.09, "strain_along_growth_axis_percent": 1.33, "mean_tensile_stress_in_plane_GPa": -8.6, "mean_bond_lengths_A": {"Ga–N": 1.942, "In–N": 2.092}, "band_gap_eV": {"HSE06": 2.516, "HSE06 with spin–orbit coupling": 2.517}, "standard_errors_of_the_random_cells_mean_eV": {"valence_edge": 0.007, "conduction_edge": 0.005, "gap": 0.012}, "small_cells_HSE06_valleys_above_its_own_conduction_edge_eV": {"Γ": [0.0], "U": [2.42, 2.39, 2.42], "K": [3.28], "M": [3.66, 3.71, 3.66]}, "small_cells_r2SCAN_splitting_of_top_two_valence_bands_by_strain_and_its_low_symmetry_eV": 0.085, "small_cells_own_highest_level_above_the_valence_edge_eV": 0.098, "structure_before_relaxing": {"cell_A": [[6.364, 0.0, 0.0], [-3.182, 5.511, 0.0], [0.0, 0.0, 10.697]], "symbols": ["In", "N", "Ga", "N", "Ga", "N", "Ga", "N", "Ga", "N", "Ga", "N", "Ga", "N", "Ga", "N", "In", "N", "Ga", "N", "Ga", "N", "Ga", "N", "Ga", "N", "In", "N", "Ga", "N", "Ga", "N"], "positions_A": [[0.0, 1.837, 1.337], [0.0, 1.837, 3.343], [1.591, 0.919, 4.011], [1.591, 0.919, 0.669], [0.0, 1.837, 6.686], [0.0, 1.837, 8.691], [1.591, 0.919, 9.36], [1.591, 0.919, 6.017], [-1.591, 4.593, 1.337], [-1.591, 4.593, 3.343], [0.0, 3.674, 4.011], [0.0, 3.674, 0.669], [-1.591, 4.593, 6.686], [-1.591, 4.593, 8.691], [0.0, 3.674, 9.36], [0.0, 3.674, 6.017], [3.182, 1.837, 1.337], [3.182, 1.837, 3.343], [4.773, 0.919, 4.011], [4.773, 0.919, 0.669], [3.182, 1.837, 6.686], [3.182, 1.837, 8.691], [4.773, 0.919, 9.36], [4.773, 0.919, 6.017], [1.591, 4.593, 1.337], [1.591, 4.593, 3.343], [3.182, 3.674, 4.011], [3.182, 3.674, 0.669], [1.591, 4.593, 6.686], [1.591, 4.593, 8.691], [3.182, 3.674, 9.36], [3.182, 3.674, 6.017]]}, "structure_after_relaxing": {"cell_A": [[6.364, 0.0, 0.0], [-3.182, 5.511, 0.0], [0.0, 0.0, 10.703]], "symbols": ["In", "N", "Ga", "N", "Ga", "N", "Ga", "N", "Ga", "N", "Ga", "N", "Ga", "N", "Ga", "N", "In", "N", "Ga", "N", "Ga", "N", "Ga", "N", "Ga", "N", "In", "N", "Ga", "N", "Ga", "N"], "positions_A": [[0.0, 1.831, 1.398], [0.0, 1.836, 3.53], [1.601, 0.894, 4.103], [1.576, 0.82, 0.508], [0.0, 1.843, 6.684], [0.0, 1.848, 8.648], [1.583, 0.909, 9.303], [1.594, 0.901, 6.061], [-1.578, 4.608, 1.277], [-1.497, 4.659, 3.253], [-0.0, 3.713, 4.037], [0.0, 3.76, 0.583], [-1.575, 4.587, 6.746], [-1.583, 4.582, 8.679], [-0.0, 3.677, 9.344], [-0.0, 3.688, 6.012], [3.182, 1.819, 1.348], [3.182, 1.734, 3.46], [4.763, 0.894, 4.103], [4.788, 0.82, 0.508], [3.182, 1.821, 6.741], [3.182, 1.839, 8.692], [4.781, 0.909, 9.303], [4.77, 0.901, 6.061], [1.578, 4.608, 1.277], [1.497, 4.659, 3.253], [3.182, 3.716, 4.077], [3.182, 3.776, 0.601], [1.575, 4.587, 6.746], [1.583, 4.582, 8.679], [3.182, 3.687, 9.339], [3.182, 3.674, 6.189]]}}, "second_layer": {"material": "GaN", "cell": "four atoms", "unstrained_a_by_Vegards_law_A": 3.182, "mean_strain_in_plane_percent": 0.0, "strain_along_growth_axis_percent": -0.0, "mean_tensile_stress_in_plane_GPa": 0.0, "mean_bond_lengths_A": {"Ga–N": 1.947}, "band_gap_eV": {"HSE06": 3.224, "HSE06 with spin–orbit coupling": 3.223}, "HSE06_valleys_above_conduction_edge_eV": {"Γ": [-0.0], "U": [2.18, 2.18, 2.18], "K": [3.11], "M": [3.15, 3.15, 3.15]}, "r2SCAN_splitting_of_top_two_valence_bands_eV": 0.004, "structure_before_relaxing": {"cell_A": [[3.182, 0.0, 0.0], [-1.591, 2.756, 0.0], [0.0, 0.0, 5.181]], "symbols": ["Ga", "N", "Ga", "N"], "positions_A": [[0.0, 1.837, 1.295], [0.0, 1.837, 3.238], [1.591, 0.919, 3.886], [1.591, 0.919, 0.648]]}, "structure_after_relaxing": {"cell_A": [[3.182, 0.0, 0.0], [-1.591, 2.756, 0.0], [0.0, 0.0, 5.181]], "symbols": ["Ga", "N", "Ga", "N"], "positions_A": [[0.0, 1.837, 1.291], [0.0, 1.837, 3.243], [1.591, 0.919, 3.881], [1.591, 0.919, 0.652]]}}, "superlattice_before_relaxing": {"cell_A": [[6.364, 0.0, 0.0], [-3.182, 5.511, 0.0], [0.0, 0.0, 31.597]], "symbols": ["In", "N", "Ga", "N", "Ga", "N", "Ga", "N", "Ga", "N", "Ga", "N", "Ga", "N", "Ga", "N", "In", "N", "Ga", "N", "Ga", "N", "Ga", "N", "Ga", "N", "In", "N", "Ga", "N", "Ga", "N", "In", "N", "Ga", "N", "Ga", "N", "Ga", "N", "In", "N", "Ga", "N", "Ga", "N", "In", "N", "Ga", "N", "Ga", "N", "Ga", "N", "Ga", "N", "Ga", "N", "Ga", "N", "Ga", "N", "Ga", "N", "Ga", "N", "Ga", "N", "Ga", "N", "Ga", "N", "Ga", "N", "Ga", "N", "Ga", "N", "Ga", "N", "Ga", "N", "Ga", "N", "Ga", "N", "Ga", "N", "Ga", "N", "Ga", "N", "Ga", "N", "Ga", "N"], "positions_A": [[0.0, 1.831, 1.398], [0.0, 1.836, 3.53], [1.601, 0.894, 4.103], [1.576, 0.82, 0.508], [0.0, 1.843, 6.684], [0.0, 1.848, 8.648], [1.583, 0.909, 9.303], [1.594, 0.901, 6.061], [-1.578, 4.608, 1.277], [-1.497, 4.659, 3.253], [-0.0, 3.713, 4.037], [0.0, 3.76, 0.583], [-1.575, 4.587, 6.746], [-1.583, 4.582, 8.679], [-0.0, 3.677, 9.344], [0.0, 3.688, 6.012], [3.182, 1.819, 1.348], [3.182, 1.734, 3.46], [4.763, 0.894, 4.103], [4.788, 0.82, 0.508], [3.182, 1.821, 6.741], [3.182, 1.839, 8.692], [4.781, 0.909, 9.303], [4.77, 0.901, 6.061], [1.578, 4.608, 1.277], [1.497, 4.659, 3.253], [3.182, 3.716, 4.077], [3.182, 3.776, 0.601], [1.575, 4.587, 6.746], [1.583, 4.582, 8.679], [3.182, 3.687, 9.339], [3.182, 3.674, 6.189], [0.0, 1.831, 12.101], [0.0, 1.836, 14.233], [1.601, 0.894, 14.806], [1.576, 0.82, 11.211], [-1.578, 4.608, 11.979], [-1.497, 4.659, 13.956], [-0.0, 3.713, 14.74], [0.0, 3.76, 11.286], [3.182, 1.819, 12.05], [3.182, 1.734, 14.162], [4.763, 0.894, 14.806], [4.788, 0.82, 11.211], [1.578, 4.608, 11.979], [1.497, 4.659, 13.956], [3.182, 3.716, 14.78], [3.182, 3.776, 11.304], [0.0, 1.837, 17.345], [-0.0, 1.837, 19.297], [1.591, 0.919, 19.935], [1.591, 0.919, 16.706], [0.0, 1.837, 22.525], [-0.0, 1.837, 24.477], [1.591, 0.919, 25.116], [1.591, 0.919, 21.887], [0.0, 1.837, 27.706], [-0.0, 1.837, 29.658], [1.591, 0.919, 30.297], [1.591, 0.919, 27.068], [-1.591, 4.593, 17.345], [-1.591, 4.593, 19.297], [-0.0, 3.674, 19.935], [0.0, 3.674, 16.706], [-1.591, 4.593, 22.525], [-1.591, 4.593, 24.477], [-0.0, 3.674, 25.116], [0.0, 3.674, 21.887], [-1.591, 4.593, 27.706], [-1.591, 4.593, 29.658], [-0.0, 3.674, 30.297], [0.0, 3.674, 27.068], [3.182, 1.837, 17.345], [3.182, 1.837, 19.297], [4.773, 0.919, 19.935], [4.773, 0.919, 16.706], [3.182, 1.837, 22.525], [3.182, 1.837, 24.477], [4.773, 0.919, 25.116], [4.773, 0.919, 21.887], [3.182, 1.837, 27.706], [3.182, 1.837, 29.658], [4.773, 0.919, 30.297], [4.773, 0.919, 27.068], [1.591, 4.593, 17.345], [1.591, 4.593, 19.297], [3.182, 3.674, 19.935], [3.182, 3.674, 16.706], [1.591, 4.593, 22.525], [1.591, 4.593, 24.477], [3.182, 3.674, 25.116], [3.182, 3.674, 21.887], [1.591, 4.593, 27.706], [1.591, 4.593, 29.658], [3.182, 3.674, 30.297], [3.182, 3.674, 27.068]]}, "superlattice_after_relaxing": {"cell_A": [[6.364, 0.0, 0.0], [-3.182, 5.511, 0.0], [0.0, 0.0, 31.597]], "symbols": ["In", "N", "Ga", "N", "Ga", "N", "Ga", "N", "Ga", "N", "Ga", "N", "Ga", "N", "Ga", "N", "In", "N", "Ga", "N", "Ga", "N", "Ga", "N", "Ga", "N", "In", "N", "Ga", "N", "Ga", "N", "In", "N", "Ga", "N", "Ga", "N", "Ga", "N", "In", "N", "Ga", "N", "Ga", "N", "In", "N", "Ga", "N", "Ga", "N", "Ga", "N", "Ga", "N", "Ga", "N", "Ga", "N", "Ga", "N", "Ga", "N", "Ga", "N", "Ga", "N", "Ga", "N", "Ga", "N", "Ga", "N", "Ga", "N", "Ga", "N", "Ga", "N", "Ga", "N", "Ga", "N", "Ga", "N", "Ga", "N", "Ga", "N", "Ga", "N", "Ga", "N", "Ga", "N"], "positions_A": [[-0.0, 1.833, 1.42], [0.0, 1.837, 3.552], [1.6, 0.895, 4.12], [1.58, 0.817, 0.555], [0.0, 1.844, 6.689], [0.0, 1.85, 8.647], [1.583, 0.909, 9.288], [1.593, 0.902, 6.074], [-1.575, 4.608, 1.316], [-1.495, 4.659, 3.285], [0.0, 3.712, 4.058], [-0.0, 3.765, 0.621], [-1.575, 4.588, 6.746], [-1.583, 4.583, 8.675], [-0.0, 3.68, 9.331], [-0.0, 3.688, 6.026], [3.182, 1.82, 1.382], [3.182, 1.734, 3.489], [4.764, 0.895, 4.12], [4.784, 0.817, 0.555], [3.182, 1.821, 6.741], [3.182, 1.84, 8.69], [4.781, 0.909, 9.289], [4.771, 0.902, 6.074], [1.575, 4.608, 1.316], [1.495, 4.659, 3.285], [3.182, 3.716, 4.092], [3.182, 3.78, 0.654], [1.575, 4.588, 6.746], [1.583, 4.583, 8.675], [3.182, 3.689, 9.326], [3.182, 3.675, 6.2], [-0.0, 1.833, 12.068], [0.0, 1.839, 14.197], [1.6, 0.896, 14.758], [1.576, 0.82, 11.193], [-1.578, 4.609, 11.955], [-1.496, 4.659, 13.926], [-0.0, 3.714, 14.7], [-0.0, 3.764, 11.269], [3.182, 1.82, 12.018], [3.182, 1.737, 14.128], [4.764, 0.896, 14.759], [4.788, 0.82, 11.193], [1.578, 4.609, 11.955], [1.496, 4.659, 13.926], [3.182, 3.718, 14.737], [3.182, 3.779, 11.287], [-0.0, 1.84, 17.327], [-0.0, 1.839, 19.285], [1.587, 0.921, 19.951], [1.593, 0.901, 16.709], [-0.0, 1.834, 22.538], [0.0, 1.835, 24.477], [1.592, 0.919, 25.114], [1.588, 0.92, 21.892], [0.0, 1.843, 27.69], [0.0, 1.847, 29.633], [1.587, 0.906, 30.247], [1.593, 0.92, 27.057], [-1.575, 4.593, 17.395], [-1.582, 4.593, 19.329], [-0.0, 3.666, 19.963], [-0.0, 3.689, 16.675], [-1.593, 4.593, 22.529], [-1.592, 4.594, 24.47], [0.0, 3.675, 25.105], [-0.0, 3.67, 21.9], [-1.592, 4.588, 27.682], [-1.593, 4.583, 29.618], [0.0, 3.686, 30.275], [0.0, 3.675, 27.044], [3.182, 1.817, 17.375], [3.182, 1.826, 19.316], [4.777, 0.921, 19.951], [4.771, 0.901, 16.709], [3.182, 1.836, 22.528], [3.182, 1.836, 24.47], [4.772, 0.919, 25.114], [4.776, 0.92, 21.892], [3.182, 1.844, 27.7], [3.182, 1.849, 29.647], [4.777, 0.906, 30.247], [4.771, 0.92, 27.057], [1.575, 4.593, 17.395], [1.582, 4.593, 19.329], [3.182, 3.67, 19.942], [3.182, 3.676, 16.851], [1.593, 4.593, 22.529], [1.592, 4.594, 24.47], [3.182, 3.673, 25.106], [3.182, 3.672, 21.887], [1.592, 4.588, 27.682], [1.593, 4.583, 29.618], [3.182, 3.692, 30.294], [3.182, 3.673, 27.044]]}, "run_times": ["r²SCAN+rVV10 relaxation of the 32-atom cell in our DFT code (32 atoms): 26 s on 16 vCPUs (AMD EPYC).", "HSE06 levels of the 32-atom cell in our DFT code (32 atoms): 38 s on 16 vCPUs (AMD EPYC).", "r²SCAN+rVV10 relaxation of a random cell of 256 atoms in our DFT code, 6 runs (256 atoms): 182 to 248 s each on 32 vCPUs (AMD EPYC, Intel Xeon).", "HSE06 levels of a random cell of 256 atoms in our DFT code, 6 runs (256 atoms): 16 to 20 s each on one H200."]}